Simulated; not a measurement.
{"step": "HCOOH* → COOH* + H*", "covered_by": "C6H6*, 3 in the cell, or 1.7 a nm²", "abbreviations": {"C6H6": "benzene, C6H6"}, "face": "Mo(110)", "about": "Part of a network of reactions for the thermal atomic layer deposition of Mo on itself. The slab was cut from the crystal at rev-vdW-DF2's lattice (a = 3.149 Å), and is 6.7 Å thick, with its lowest 50% of atoms held. In rev-vdW-DF2's tests of this slab with Cl, CO and an adatom, a finer k-mesh than the energies' moved an energy of adsorption by up to 0.03 eV (1.5%), a wider cell (where the site was the same) by 0.02 eV (0.8%), and more held layers by 0.02 eV (0.9%), where the percentages are of those energies' mean size. ", "method": "Plane-wave PAW DFT in our DFT code. rev-vdW-DF2 made the structures and vibrations, from starts that learned potentials proposed, and r²SCAN+rVV10, optB88-vdW and RPBE are single points on those structures. optB88-vdW is close kin to rev-vdW-DF2, so their agreement shows little. RPBE has no dispersion, so it binds large fragments too weakly, to the slab and to each other. A star marks what is adsorbed. Energies are electronic, with no zero-point energy unless they say so. PET-MAD ran with D3 dispersion. The slab is Mo100, with its lowest 50 atoms held, in a cell of 1.75 nm² by 22.5 Å, with a dipole correction. Its k-mesh is 2×2 shifted for structures and 3×3 for energies, which are extrapolated from a Gaussian smearing of 0.2 eV. Each energy had a search for lower electronic states. rev-vdW-DF2's also tested for a magnet, and the other methods have spin only where it found one. In a bond or a structure the slab's atoms are marked (s) and the layer's (l), and z is from the slab's highest atom under the layer alone. Atoms count as bonded within 1.22 times the sum of their covalent radii plus 0.1 Å, and hollows of different stacking aren't told apart. Wavenumbers are with the slab held still, so by the reduced mass the stretch of a bond to one of its atoms is too low, by up to about half where that atom is much the lighter. The layer is held still too, so the stretch of a heavy atom's bond to one of its light atoms can be several times too low. The layer's copies are spectators, and whatever the equation names is added to them. Every structure has that same count, which stay whole on the slab but are arranged anew, and its energy is taken against the layer alone, as its own search arranged it, which needn't be the lowest way. What is added can squeeze the spectators into the rest of a small cell, which can cost more than on a wide face at this coverage. Only a metal atom that is added, bare or in a complex, may bond to spectators, and not if one of its ligands is their like. Any other bond to one counts as another species, and so as another step. Whether such a layer would form, or last at a process's temperature, isn't tested here. Each reactant and product is at its lowest found, in a cell of its own with the whole layer.", "the_layer_alone_in_rev-vdW-DF2": {"copies_by_their_bonds": {"C to 1 Mo (×3); C to 2 Mo (×2); C to 3 Mo": 3}}, "search": "The learned potential PET-MAD began 18 scans and 40 guesses with the bonds half made, tried tops in 64 further arrangements of the spectators, and refined the lowest. DFT tried 3 of its lowest paths, and a lower one may exist. Moves between sites, of the spectators too, are taken to be faster than the step.", "known_errors": ["Against 15 barriers of small molecules on Ru, Rh, Ir and NiAl, derived from measurements (three are those of functionals that match molecular beams, one of them RPBE), the mean absolute error was 0.41 eV (46% of the mean size) in rev-vdW-DF2, 0.50 (55%) in r²SCAN+rVV10, 0.35 (39%) in optB88-vdW and 0.16 (18%) in RPBE. On average rev-vdW-DF2 put the 7 from the gas 0.56 eV (77%) too low, the 5 splittings on the surface 0.29 eV (31%) too low and the 3 recombinations 0.28 eV (22%) too high. In rev-vdW-DF2, 29 differences between them of over 0.2 eV (0.87 on average) were 58% off, and 86% had the right sign. So rev-vdW-DF2 missed our pass mark (0.2 eV and 25%, with differences under 50% off and 85% right in sign). RPBE met it. Trends between faces are barely tested. No measured case had a halogen, a precursor or a large ligand, or was on Mo or a silicide.", "That check is of clean faces. Among spectators only two values were checked, water's binding among O on Ru and CO's barrier to burning among O on Rh (with 0.44 of a layer, against the measured 0.5), and the mean absolute error was 0.18 eV (20% of the mean size) in rev-vdW-DF2, 0.33 (37%) in r²SCAN+rVV10, 0.18 (21%) in optB88-vdW and 0.27 (30%) in RPBE. These are too few for a pass.", "A lower arrangement may exist. A fragment that is no step's reactant has seldom had such a start.", "Of 161 random states and tops on covered faces, a search twice as long from another seed found one lower by over 0.1 eV for 29 (18%), by 1.12 eV at most, and only a higher one for 25. It found one for 1 of the 2 that had none.", "In 14 random cases with no spin in the narrower cells, VASP's r²SCAN+rVV10 gave the saddles' heights over their two ends within 0.008 eV of this program's on average (1.0% of their mean size), and 0.04 eV at worst."], "outcome": "The top is a saddle that was converged on DFT's forces, with a negative curvature along its mode. DFT relaxations from its two sides gave the structures before and after it. Those could stop at 0.05 eV/Å, so either may be a shelf and no true minimum.", "top_above_the_reactants_eV": {"covered": {"rev-vdW-DF2": 0.34, "r²SCAN+rVV10": 0.34, "optB88-vdW": 0.41, "RPBE": 0.19, "range": "0.22 eV, 69% of their mean size (0.07 eV without RPBE)"}, "clean": {"rev-vdW-DF2": 0.42, "r²SCAN+rVV10": 0.41, "optB88-vdW": 0.49, "RPBE": 0.29}}, "top_above_the_free_molecule_eV": {"covered": {"rev-vdW-DF2": -1.34, "r²SCAN+rVV10": -1.57, "optB88-vdW": -1.31, "RPBE": -0.36, "range": "1.21 eV, 106% of their mean size (0.26 eV without RPBE)", "signs": "agree"}, "clean": {"rev-vdW-DF2": -1.27, "r²SCAN+rVV10": -1.53, "optB88-vdW": -1.23, "RPBE": -0.38}}, "top_above_the_products_eV": {"covered": {"rev-vdW-DF2": 0.83, "r²SCAN+rVV10": 0.89, "optB88-vdW": 0.85, "RPBE": 0.69, "range": "0.20 eV, 25% of their mean size (0.06 eV without RPBE)"}, "clean": {"rev-vdW-DF2": 0.84, "r²SCAN+rVV10": 0.94, "optB88-vdW": 0.83, "RPBE": 0.79}}, "reaction_energy_eV": {"covered": {"rev-vdW-DF2": -0.5, "r²SCAN+rVV10": -0.54, "optB88-vdW": -0.44, "RPBE": -0.49, "range": "0.10 eV, 20% of their mean size (0.10 eV without RPBE)", "signs": "agree"}, "clean": {"rev-vdW-DF2": -0.42, "r²SCAN+rVV10": -0.53, "optB88-vdW": -0.34, "RPBE": -0.51}}, "rise_of_the_top_from_the_clean_face_eV": {"rev-vdW-DF2": -0.07, "r²SCAN+rVV10": -0.05, "optB88-vdW": -0.08, "RPBE": 0.02, "range": "0.10 eV, of values near zero (0.03 eV without RPBE)", "signs": "too near zero to tell"}, "rates": {"about": "By transition-state theory, at kT/h over the highest in free energy of the top and the two sides, with no tunnelling, diffusion or count of equivalent paths. Where two fragments meet, a constant is per site, and is to be multiplied by both coverages. The adsorbate's atoms vibrate harmonically on a rigid slab, with imaginary modes and those under 50 cm⁻¹ raised to that, which understates the entropy of what is loosely bound. They leave out the layer's own vibrations and the entropy of its arrangements.", "°C": [200, 300, 400], "forward": {"rev-vdW-DF2_zero_point_change_to_the_top_eV": -0.14, "rev-vdW-DF2_prefactor_over_the_top_at_300_°C_per_s": "1.7e+13", "log10_rate_constant_per_s": {"rev-vdW-DF2": [11.0, 11.5, 11.8], "r²SCAN+rVV10": [11.0, 11.4, 11.8], "optB88-vdW": [10.3, 10.9, 11.3], "RPBE": [12.6, 12.8, 12.9], "range": [2.3, 1.9, 1.6], "range_without_RPBE": [0.7, 0.6, 0.5]}}, "backward": {"rev-vdW-DF2_zero_point_change_to_the_top_eV": -0.01, "rev-vdW-DF2_prefactor_over_the_top_at_300_°C_per_s": "5.6e+12", "log10_rate_constant_per_s": {"rev-vdW-DF2": [3.9, 5.5, 6.6], "r²SCAN+rVV10": [3.4, 5.0, 6.2], "optB88-vdW": [3.8, 5.4, 6.5], "RPBE": [5.5, 6.8, 7.7], "range": [2.1, 1.8, 1.5], "range_without_RPBE": [0.5, 0.5, 0.4]}}, "from_the_gas": {"about": "Of an ideal gas that is trapped at every collision, and then either leaves or takes this step, on 15 sites a nm². It assumes a free way to where the path begins, which may be a ready hole in the layer, so the real chance may be orders of magnitude lower.", "collisions_per_site_and_s_at_10_Pa": [12000.0, 11000.0, 10000.0], "log10_chance_per_collision_if_the_way_in_is_free": {"rev-vdW-DF2": [0.0, 0.0, 0.0], "r²SCAN+rVV10": [0.0, 0.0, 0.0], "optB88-vdW": [0.0, 0.0, 0.0], "RPBE": [-0.1, -0.5, -0.9], "range": [0.1, 0.5, 0.9], "range_without_RPBE": [0.0, 0.0, 0.0]}}}, "in_rev-vdW-DF2": {"apart": {"HCOOH*": "O to 2 Mo; C to 1 Mo; O to 1 Mo", "H*": "H to 3 Mo", "COOH*": "O to 2 Mo; C to 2 Mo"}, "along_the_path": {"before": {"eV_against_the_top_on_the_structures_mesh": -0.02, "parting_C2–H3_Å": 1.24, "bonded": "O to 2 Mo; C to 2 Mo; H to 1 Mo"}, "top": {"eV_against_the_top_on_the_structures_mesh": 0.0, "parting_C2–H3_Å": 1.42, "bonded": "O to 2 Mo; C to 2 Mo; H to 1 Mo"}, "after": {"eV_against_the_top_on_the_structures_mesh": -0.63, "parting_C2–H3_Å": 2.57, "bonded": "O to 2 Mo; C to 3 Mo; H to 2 Mo"}}, "at_the_top": {"bonds_to_the_slab_Å": {"O1–Mo(s)": [2.22, 2.24], "C2–Mo(s)": [2.14, 2.56], "H3–Mo(s)": [1.83]}, "own_bonds_Å": {"O1–C2": 1.36, "C2–O4": 1.38, "O4–H5": 0.98}, "bader_charge_e": -1.03, "bader_charges_e": {"O1": -1.14, "C2": 0.75, "H3": -0.13, "O4": -1.07, "H5": 0.55}, "work_function_eV": {"the_layer_alone": 3.73, "with_it": 3.62}, "wavenumbers_cm-1": "528i 118 147 229 242 347 385 519 637 812 972 1078 1275 1655 3530", "to_the_nearest_spectators_Å": ["O4–H(l) 2.44", "O1–H(l) 2.89", "H3–H(l) 2.96"], "structure_Å": "O1 0.00 0.00 1.63; C2 1.35 0.15 1.63; H3 1.55 1.55 1.60; O4 1.92 -0.27 2.82; H5 1.18 -0.45 3.43; Mo(s) -0.73 1.15 -0.12; Mo(s) 0.27 -1.40 -0.10; Mo(s) 2.14 1.15 -0.09; H(l) 2.78 -2.53 2.51; H(l) -2.52 1.05 2.57; H(l) 2.13 4.31 2.49"}}, "notes": ["Some of the clean face's values are from a cell of another width."], "doubts": ["The barrier to getting through the layer from the gas has no estimate here, and may be what limits this step."], "run_times": ["a search for a fragment's layers with the learned potential PET-MAD (172 atoms): 2,164 s on 16 vCPUs (Intel Xeon).", "anneals by molecular dynamics, and relaxations with a learned potential, and not DFT (136 atoms): 90 s on one shared H100.", "relaxations with a learned potential, and not DFT (136 atoms): 2 s on one shared H100.", "rev-vdW-DF2 relaxation of a slab in our DFT code, 4 runs (136 atoms): 226 to 452 s each on 16 vCPUs (AMD EPYC).", "rev-vdW-DF2 single point on a slab in our DFT code, with a search for lower electronic states, 4 runs (136 to 141 atoms): 117 to 1,660 s each on 16 vCPUs (AMD EPYC, Intel Xeon).", "a search for a fragment's poses with the learned potential PET-MAD (105 atoms): 440 s on 16 vCPUs (AMD EPYC).", "a search for a step's saddles with the learned potential PET-MAD, 2 runs (105 to 141 atoms): 1,177 to 1,459 s each on 16 vCPUs (AMD EPYC, Intel Xeon).", "a search for a fragment's poses among spectators with the learned potential PET-MAD (141 atoms): 473 s on 16 vCPUs (Intel Xeon).", "rev-vdW-DF2 search for a saddle and its ends in our DFT code, with the learned potential PET-MAD choosing the steps (141 atoms): 2,561 s on 16 vCPUs (Intel Xeon).", "r²SCAN+rVV10 single point on a slab in our DFT code, with a search for lower electronic states, 2 runs (136 to 141 atoms): 258 to 275 s each on 16 vCPUs (AMD EPYC).", "optB88-vdW single point on a slab in our DFT code, with a search for lower electronic states, 2 runs (136 to 141 atoms): 236 to 295 s each on 16 vCPUs (Intel Xeon).", "RPBE single point on a slab in our DFT code, with a search for lower electronic states, 2 runs (136 to 141 atoms): 74 to 91 s each on 16 vCPUs (AMD EPYC).", "rev-vdW-DF2 force constants of an adsorbate by finite differences in our DFT code (141 atoms): 1,472 s on 16 vCPUs (Intel Xeon)."]}